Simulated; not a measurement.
{"material": "Pnma SrNbO₃(010) on P6₃/mmc Cr₂AlC(0001)", "family": "joints between two conductors", "design": {"substrate": "Cr2AlC", "film": "SrNbO3", "fit": 1}, "method": "One abrupt interface between two stoichiometric slabs in vacuum, at 0 K, with the film strained to the substrate. Indices are on the axes of each space group's standard setting. Each crystal was relaxed beforehand in r²SCAN+rVV10 in VASP. The learned potential PET-MAD ranked its faces and endings, and with D3 chose the arrangement, and but for magnetic metals and some other magnets set the film's thinning and inner displacements and each slab's far face, which DFT holds as they are. r²SCAN+rVV10 in our DFT code (PAW, 480 eV, dipole correction) relaxed up to 6 Å on each side of the interface, and the same atoms of each slab alone, for up to three pairs of endings. The values are those of the pair with the highest work of separation less the cost of its two cuts, which is the potential's less what the bare slabs gain in DFT.", "check_against_measurements": {"summary": "The works were compared with published values for 30 pairs. The 6 pairs of solid elements, whose values rest on estimated surface energies, were 0.27 J/m² off (root mean square), but the 24 of a metal on a carbide, nitride or boride, mostly measured as liquid drops and then raised by 28% (the median by which the solid metals' calculated surface energies exceed their liquids' measured surface tensions), were 1.3 J/m² too high on average, and their differences hardly beat predicting none (1.15 against 1.26 J/m²). The work functions of 41 faces, nearly all of elements, were 0.31 eV off, and 0.11 eV too low on average. Works between other compounds, and the distance, are unchecked. About a fifth of the library was added after this comparison: most of its magnets, ordered alloys and semimetals, every crystal of over 24 atoms, and those with Pr, Nd or a noble gas.", "properties": {"work of separation": {"bar": "missed, with an error in a change of 1.18 J/m², against a bar of 0.45 and 1.44 for predicting no change", "least_change_taken_as_resolved": "1.45 J/m²"}, "contact potential": {"bar": "missed, with an error in a change of 0.41 eV, against a bar of 0.30 and 0.82 for predicting no change", "least_change_taken_as_resolved": "0.45 eV"}}}, "warnings": ["Cr₂AlC is taken to have no magnetic order, and so has no spin here, whether or not r²SCAN would give it a moment.", "SrNbO₃ is taken to have no magnetic order, and so has no spin here, whether or not r²SCAN would give it a moment.", "Nothing tests how far the two crystals would react in time, or whether this interface could be grown. Other faces, endings or oxygen contents can give very different values."], "caution": "Some of these results are doubtful; see the notes after them.", "substrate": {"formula": "Cr2AlC", "space_group": "P6_3/mmc", "lattice_lengths_A": [2.824, 2.824, 12.603], "face": "(0001)", "cells_in_the_ending": 1, "outer_planes_before_relaxing": "Cr, C at 1.1 Å, Cr at 2.1 Å", "on_the_relaxed_bare_face": "each element's outermost atom lies at a depth of 0.0 Å for Cr, 1.0 Å for C and 4.2 Å for Al", "bare_work_function_eV": 4.73}, "film": {"formula": "SrNbO3", "space_group": "Pnma", "lattice_lengths_A": [5.676, 8.051, 5.684], "face": "(010)", "cells_in_the_ending": 1, "outer_planes_before_relaxing": "Nb₂O₄, Sr₂O₂ at 2.1 Å", "on_the_relaxed_bare_face": "each element's outermost atom lies at a depth of 0.0 Å for O, 0.6 Å for Nb and 2.4 Å for Sr", "note": "The lattice lengths are the unstrained crystal's, and the bare levels the strained film's.", "bare_work_function_eV": 2.23}, "fit": "3 cells of SrNbO₃(010) on 14 of Cr₂AlC(0001), with [100] along [11-20], in 96.7 Å² and 202 atoms; the film is strained by +4.2% and −4.1% in the plane and −0.6% along its normal", "values": {"work_of_separation_J_per_m2": 3.34, "shortest_distance_across_A": 1.98, "contact_potential_eV": -2.5}, "standard_errors": {}, "definitions": {"work_of_separation_J_per_m2": "The energy to part the interface into two relaxed slabs, with the film still strained.", "shortest_distance_across_A": "The shortest distance between an atom of the substrate and one of the film.", "contact_potential_eV": "The film's work function less the substrate's, on the bare faces that join."}, "search": ["the learned potential PET-MAD, with D3's dispersion, relaxed 64 placings of 4 pairs of endings, and has a work of separation of 3.02 J/m² for this one", "Cr₂AlC ends, before relaxing and in one cell of its face, in Cr, C at 1.1 Å, Cr at 2.1 Å", "SrNbO₃ ends, before relaxing and in one cell of its face, in Nb₂O₄, Sr₂O₂ at 2.1 Å"], "other_endings": ["in the same DFT with Cr₂AlC ending in Al, Cr at 2.1 Å, which ranks 1.43 J/m² behind: contact potential −2.28 eV and work of separation 1.87 J/m², with a bare work function of 4.51 eV for Cr₂AlC and O–Al nearest across (its joined cell's furthest atom, of Nb, moved 0.57 Å; less sure, for a slab that may have changed form and an unsettled relaxation)", "in the same DFT with Cr₂AlC ending in Al, Cr at 2.1 Å and SrNbO₃ ending in Sr₂O₂, Nb₂O₄ at 2.0 Å, which ranks 1.98 J/m² behind: contact potential −2.07 eV and work of separation 1.31 J/m², with a bare work function of 4.51 eV for Cr₂AlC, a bare work function of 2.44 eV for SrNbO₃ and Sr–Al nearest across (its joined cell's furthest atom, of O, moved 0.23 Å; less sure, for a slab that may have changed form)"], "bonding": "shortest distance across 1.98 Å (O–Cr, the film's atom first); contacts within 1.17 times their covalent radii and 0.7 Å of both atoms' shortest: O–Cr 8.3 per nm² at 1.98–2.38 Å, Nb–Cr 7.2 per nm² at 2.29–3.01 Å", "structure": {"cell_A": [[-5.648, 0.0, 0.0], [1.412, -17.121, 0.0], [0.0, 0.0, 36.0]], "symbols": "Al Cr C Cr Al Cr C Cr Al Cr C Cr Al Cr C Cr Al Cr C Cr Al Cr C Cr Al Cr C Cr Al Cr C Cr Al Cr C Cr Al Cr C Cr Al Cr C Cr Al Cr C Cr Al Cr C Cr Al Cr C Cr Al Cr C Cr Al Cr C Cr Al Cr C Cr Al Cr C Cr Al Cr C Cr Al Cr C Cr Al Cr C Cr Al Cr C Cr Al Cr C Cr Al Cr C Cr Al Cr C Cr Al Cr C Cr Al Cr C Cr Al Cr C Cr Sr Sr O O O O Nb Nb O O Sr Sr O O O O Nb Nb O O Sr Sr O O O O Nb Nb O O Sr Sr O O O O Nb Nb O O Sr Sr O O O O Nb Nb O O Sr Sr O O O O Nb Nb O O Sr Sr O O O O Nb Nb O O Sr Sr O O O O Nb Nb O O Sr Sr O O O O Nb Nb O O", "substrate_atoms": 112, "positions_from_the_learned_potential_A": [[-2.83, -13.04, 6.5], [-1.41, -13.86, 8.68], [-2.82, -14.67, 9.74], [-2.82, -13.04, 10.82], [-1.41, -13.87, 12.96], [-2.81, -13.01, 15.09], [-2.82, -14.66, 16.16], [-1.37, -13.9, 17.17], [-4.24, -10.59, 6.5], [-2.82, -11.41, 8.68], [-4.24, -12.23, 9.74], [-4.24, -10.6, 10.82], [-2.82, -11.43, 12.92], [-4.23, -10.61, 15.04], [-4.24, -12.19, 16.15], [-2.83, -11.29, 17.25], [-0.0, -13.04, 6.5], [-4.24, -13.86, 8.68], [-0.0, -14.67, 9.74], [0.0, -13.04, 10.82], [-4.24, -13.86, 12.95], [-0.0, -13.01, 15.08], [0.01, -14.7, 16.14], [-4.26, -13.78, 17.2], [-1.42, -10.59, 6.5], [-0.0, -11.41, 8.68], [-1.41, -12.23, 9.74], [-1.41, -10.6, 10.82], [0.0, -11.42, 12.92], [-1.39, -10.65, 15.03], [-1.41, -12.19, 16.22], [-0.01, -11.29, 17.3], [-2.83, -8.15, 6.5], [-1.41, -8.97, 8.68], [-2.82, -9.78, 9.74], [-2.82, -8.15, 10.82], [-1.41, -9.0, 12.88], [-2.85, -8.16, 14.88], [-2.83, -9.75, 16.04], [-1.38, -8.91, 16.94], [-4.24, -5.7, 6.5], [-2.82, -6.52, 8.68], [-4.24, -7.33, 9.74], [-4.24, -5.7, 10.82], [-2.84, -6.52, 12.86], [-4.21, -5.68, 14.92], [-4.24, -7.33, 15.92], [-2.85, -6.68, 17.11], [-0.0, -8.15, 6.5], [-4.24, -8.97, 8.68], [-0.0, -9.78, 9.74], [0.0, -8.15, 10.82], [-4.23, -9.0, 12.87], [0.03, -8.19, 14.87], [0.05, -9.75, 16.06], [-4.16, -8.8, 17.16], [-1.42, -5.7, 6.5], [-0.0, -6.52, 8.68], [-1.41, -7.33, 9.74], [-1.41, -5.7, 10.82], [0.0, -6.51, 12.87], [-1.46, -5.69, 14.89], [-1.43, -7.32, 15.87], [-0.02, -6.53, 16.91], [-2.83, -3.26, 6.5], [-1.41, -4.07, 8.68], [-2.82, -4.89, 9.74], [-2.82, -3.26, 10.82], [-1.43, -4.04, 12.89], [-2.88, -3.26, 15.02], [-2.83, -4.95, 16.07], [-1.42, -4.09, 17.04], [-4.24, -0.81, 6.5], [-2.82, -1.63, 8.68], [-4.24, -2.44, 9.74], [-4.24, -0.81, 10.82], [-2.83, -1.62, 12.93], [-4.18, -0.81, 15.11], [-4.25, -2.53, 16.17], [-2.95, -1.78, 17.36], [-0.0, -3.26, 6.5], [-4.24, -4.07, 8.68], [-0.0, -4.89, 9.74], [0.0, -3.26, 10.82], [-4.24, -4.06, 12.88], [0.02, -3.26, 14.97], [0.01, -4.89, 15.97], [-4.17, -4.28, 17.25], [-1.42, -0.81, 6.5], [-0.0, -1.63, 8.68], [-1.41, -2.44, 9.74], [-1.41, -0.81, 10.82], [0.0, -1.6, 12.93], [-1.48, -0.79, 15.09], [-1.49, -2.46, 16.06], [-0.05, -1.68, 17.08], [-1.42, -15.48, 6.5], [-0.0, -16.3, 8.68], [-1.41, -17.12, 9.74], [-1.41, -15.49, 10.82], [-0.01, -16.3, 12.94], [-1.41, -15.54, 15.11], [-2.81, -0.03, 16.31], [0.09, -16.34, 17.35], [-4.24, -15.48, 6.5], [-2.82, -16.3, 8.68], [-4.24, -17.12, 9.74], [-4.24, -15.49, 10.82], [-2.82, -16.31, 12.95], [-4.22, -15.52, 15.08], [-5.63, -0.01, 16.12], [-2.8, -16.29, 17.28], [-4.38, -9.54, 29.34], [-1.99, -6.48, 29.39], [-1.89, -9.72, 29.5], [-4.06, -12.0, 29.5], [-3.14, -7.93, 27.56], [-0.3, -8.07, 27.88], [-4.27, -12.29, 27.54], [-1.67, -9.42, 27.54], [-0.2, -10.92, 27.5], [-3.05, -10.78, 27.14], [-4.53, -9.42, 25.47], [-1.48, -12.26, 25.49], [-1.47, -9.16, 25.53], [-4.91, -6.86, 25.53], [-2.98, -10.84, 24.02], [-0.2, -10.87, 23.62], [-1.69, -9.43, 23.49], [-4.26, -12.26, 23.48], [-0.36, -8.03, 23.22], [-3.19, -7.99, 23.58], [-4.4, -9.38, 21.16], [-1.94, -6.67, 21.4], [-1.97, -9.61, 21.58], [-4.1, -11.81, 21.65], [-3.4, -7.72, 19.01], [-0.42, -8.02, 20.0], [-4.2, -12.54, 19.39], [-1.43, -9.56, 19.18], [-0.04, -10.99, 19.37], [-2.88, -10.98, 19.23], [-4.86, -3.84, 29.34], [-2.46, -0.77, 29.39], [-2.36, -4.01, 29.5], [-4.53, -6.29, 29.5], [-3.61, -2.23, 27.56], [-0.78, -2.37, 27.88], [-4.74, -6.59, 27.54], [-2.14, -3.71, 27.54], [-0.68, -5.21, 27.5], [-3.52, -5.07, 27.14], [-5.0, -3.71, 25.47], [-1.95, -6.55, 25.49], [-1.94, -3.45, 25.53], [-5.38, -1.15, 25.53], [-3.47, -5.13, 24.02], [-0.64, -5.17, 23.53], [-2.18, -3.72, 23.47], [-4.72, -6.58, 23.47], [-0.84, -2.31, 23.24], [-3.67, -2.27, 23.59], [-4.99, -3.77, 21.4], [-2.38, -0.86, 21.35], [-2.52, -3.91, 21.63], [-4.4, -6.37, 21.62], [-3.42, -1.93, 19.35], [-0.77, -2.29, 20.14], [-5.01, -6.39, 19.17], [-2.09, -3.6, 19.32], [-0.8, -5.16, 19.99], [-3.85, -4.69, 19.22], [-3.91, -15.25, 29.34], [-1.52, -12.18, 29.39], [-1.42, -15.42, 29.5], [-5.0, -0.59, 29.5], [-2.67, -13.64, 27.56], [0.17, -13.78, 27.88], [-5.21, -0.88, 27.54], [-1.2, -15.12, 27.54], [0.27, -16.63, 27.5], [-2.58, -16.48, 27.14], [-4.06, -15.12, 25.47], [-2.42, -0.85, 25.49], [-1.0, -14.87, 25.53], [-4.44, -12.57, 25.53], [-2.54, -16.54, 24.01], [0.33, -16.58, 23.61], [-1.22, -15.14, 23.48], [-5.19, -0.87, 23.5], [0.11, -13.72, 23.24], [-2.72, -13.68, 23.5], [-4.0, -15.25, 21.44], [-1.42, -12.16, 21.46], [-1.4, -15.56, 21.66], [-4.94, -0.62, 21.61], [-2.71, -13.68, 20.12], [0.1, -13.72, 20.33], [-5.26, -0.84, 19.27], [-1.19, -14.95, 19.39], [0.2, -16.52, 19.4], [-2.68, -16.32, 19.24]], "relaxed_positions_A": [[-2.83, -13.04, 6.5], [-1.41, -13.86, 8.68], [-2.82, -14.67, 9.74], [-2.82, -13.04, 10.82], [-1.41, -13.87, 12.94], [-2.8, -13.02, 15.05], [-2.82, -14.66, 16.12], [-1.38, -13.91, 17.12], [-4.24, -10.59, 6.5], [-2.82, -11.41, 8.68], [-4.24, -12.23, 9.74], [-4.24, -10.6, 10.82], [-2.81, -11.43, 12.91], [-4.23, -10.61, 14.99], [-4.24, -12.18, 16.09], [-2.84, -11.3, 17.18], [-0.0, -13.04, 6.5], [-4.24, -13.86, 8.68], [-0.0, -14.67, 9.74], [0.0, -13.04, 10.82], [-4.23, -13.86, 12.94], [-0.01, -13.01, 15.04], [0.02, -14.69, 16.11], [-4.25, -13.76, 17.13], [-1.42, -10.59, 6.5], [-0.0, -11.41, 8.68], [-1.41, -12.23, 9.74], [-1.41, -10.6, 10.82], [0.0, -11.43, 12.9], [-1.4, -10.64, 14.99], [-1.41, -12.19, 16.21], [0.01, -11.31, 17.21], [-2.83, -8.15, 6.5], [-1.41, -8.97, 8.68], [-2.82, -9.78, 9.74], [-2.82, -8.15, 10.82], [-1.41, -9.01, 12.86], [-2.83, -8.16, 14.86], [-2.84, -9.76, 15.99], [-1.4, -8.94, 16.92], [-4.24, -5.7, 6.5], [-2.82, -6.52, 8.68], [-4.24, -7.33, 9.74], [-4.24, -5.7, 10.82], [-2.83, -6.52, 12.84], [-4.21, -5.67, 14.89], [-4.23, -7.33, 15.89], [-2.85, -6.63, 17.02], [-0.0, -8.15, 6.5], [-4.24, -8.97, 8.68], [-0.0, -9.78, 9.74], [0.0, -8.15, 10.82], [-4.23, -9.0, 12.85], [0.02, -8.18, 14.85], [0.05, -9.75, 16.03], [-4.18, -8.83, 17.06], [-1.42, -5.7, 6.5], [-0.0, -6.52, 8.68], [-1.41, -7.33, 9.74], [-1.41, -5.7, 10.82], [0.0, -6.51, 12.85], [-1.44, -5.69, 14.89], [-1.43, -7.33, 15.87], [-0.01, -6.52, 16.88], [-2.83, -3.26, 6.5], [-1.41, -4.07, 8.68], [-2.82, -4.89, 9.74], [-2.82, -3.26, 10.82], [-1.42, -4.04, 12.88], [-2.85, -3.25, 14.98], [-2.82, -4.93, 16.04], [-1.41, -4.07, 16.99], [-4.24, -0.81, 6.5], [-2.82, -1.63, 8.68], [-4.24, -2.44, 9.74], [-4.24, -0.81, 10.82], [-2.83, -1.6, 12.91], [-4.2, -0.8, 15.05], [-4.24, -2.5, 16.12], [-2.92, -1.74, 17.25], [-0.0, -3.26, 6.5], [-4.24, -4.07, 8.68], [-0.0, -4.89, 9.74], [0.0, -3.26, 10.82], [-4.23, -4.05, 12.87], [0.03, -3.25, 14.95], [0.03, -4.88, 15.95], [-4.18, -4.23, 17.16], [-1.42, -0.81, 6.5], [-0.0, -1.63, 8.68], [-1.41, -2.44, 9.74], [-1.41, -0.81, 10.82], [0.0, -1.59, 12.92], [-1.48, -0.78, 15.05], [-1.46, -2.45, 16.03], [-0.02, -1.62, 17.02], [-1.42, -15.48, 6.5], [-0.0, -16.3, 8.68], [-1.41, -17.12, 9.74], [-1.41, -15.49, 10.82], [-0.01, -16.3, 12.93], [-1.4, -15.51, 15.07], [-2.81, -0.02, 16.26], [0.06, -16.33, 17.27], [-4.24, -15.48, 6.5], [-2.82, -16.3, 8.68], [-4.24, -17.12, 9.74], [-4.24, -15.49, 10.82], [-2.81, -16.3, 12.93], [-4.23, -15.49, 15.05], [-5.64, 0.01, 16.07], [-2.82, -16.3, 17.22], [-4.4, -9.55, 29.4], [-2.0, -6.48, 29.44], [-1.9, -9.72, 29.55], [-4.08, -12.0, 29.55], [-3.16, -7.94, 27.61], [-0.32, -8.07, 27.94], [-4.28, -12.3, 27.59], [-1.68, -9.42, 27.59], [-0.22, -10.92, 27.55], [-3.07, -10.78, 27.19], [-4.54, -9.42, 25.52], [-1.5, -12.26, 25.54], [-1.48, -9.16, 25.58], [-4.93, -6.86, 25.58], [-3.0, -10.84, 24.09], [-0.23, -10.89, 23.66], [-1.71, -9.44, 23.53], [-4.28, -12.25, 23.5], [-0.36, -8.04, 23.29], [-3.19, -7.98, 23.63], [-4.41, -9.36, 21.12], [-1.94, -6.65, 21.43], [-1.99, -9.62, 21.65], [-4.11, -11.79, 21.7], [-3.46, -7.8, 19.0], [-0.46, -8.0, 19.97], [-4.2, -12.57, 19.33], [-1.44, -9.53, 19.13], [-0.04, -10.99, 19.29], [-2.87, -10.99, 19.18], [-4.87, -3.84, 29.4], [-2.47, -0.77, 29.44], [-2.37, -4.01, 29.55], [-4.55, -6.3, 29.55], [-3.63, -2.23, 27.61], [-0.79, -2.37, 27.94], [-4.75, -6.59, 27.59], [-2.15, -3.71, 27.59], [-0.69, -5.21, 27.55], [-3.54, -5.07, 27.19], [-5.01, -3.71, 25.52], [-1.97, -6.55, 25.54], [-1.95, -3.46, 25.58], [-5.4, -1.15, 25.58], [-3.49, -5.13, 24.08], [-0.66, -5.18, 23.56], [-2.2, -3.72, 23.51], [-4.73, -6.58, 23.52], [-0.85, -2.32, 23.29], [-3.68, -2.27, 23.63], [-5.01, -3.81, 21.4], [-2.37, -0.88, 21.34], [-2.52, -3.95, 21.69], [-4.41, -6.37, 21.69], [-3.39, -1.92, 19.31], [-0.77, -2.3, 20.09], [-5.02, -6.42, 19.1], [-2.09, -3.65, 19.25], [-0.84, -5.16, 19.93], [-3.88, -4.67, 19.19], [-3.93, -15.25, 29.4], [-1.53, -12.19, 29.44], [-1.43, -15.42, 29.55], [-5.02, -0.59, 29.55], [-2.69, -13.64, 27.61], [0.15, -13.78, 27.94], [-5.22, -0.88, 27.59], [-1.21, -15.13, 27.59], [0.25, -16.63, 27.55], [-2.6, -16.49, 27.19], [-4.07, -15.13, 25.52], [-2.44, -0.85, 25.54], [-1.01, -14.87, 25.58], [-4.46, -12.57, 25.58], [-2.55, -16.53, 24.08], [0.32, -16.58, 23.65], [-1.23, -15.14, 23.51], [-5.2, -0.87, 23.54], [0.1, -13.73, 23.27], [-2.73, -13.68, 23.51], [-4.04, -15.27, 21.41], [-1.43, -12.15, 21.42], [-1.42, -15.57, 21.7], [-4.94, -0.62, 21.68], [-2.74, -13.69, 20.11], [0.08, -13.72, 20.26], [-5.22, -0.93, 19.21], [-1.22, -14.96, 19.34], [0.14, -16.52, 19.32], [-2.73, -16.33, 19.2]], "largest_force_eV_per_A": 0.026}, "notes_on_the_results": {"warnings": ["In the joined cell, through much of the slab of SrNbO₃, some distances between neighbours have changed by about 0.4 Å beyond any strain, so it may no longer have the structure that is named."]}, "run_times": ["structure search with the learned potential PET-MAD and D3 (202 atoms): 779 s on 16 vCPUs (AMD EPYC).", "r²SCAN+rVV10 relaxation of a slab in our DFT code, 7 runs (90 to 202 atoms): 616 to 8,005 s each on 16 vCPUs (AMD EPYC, Intel Xeon).", "r²SCAN+rVV10 single point of a slab in our DFT code, 4 runs (90 to 202 atoms): 229 to 2,243 s each on 16 vCPUs (AMD EPYC).", "r²SCAN+rVV10 relaxation of a slab in our DFT code, 3 runs (112 to 202 atoms): 224 to 896 s each on 16 vCPUs (AMD EPYC).", "r²SCAN+rVV10 single point of a slab in our DFT code, 3 runs (112 to 202 atoms): 92 to 491 s each on 16 vCPUs (AMD EPYC)."]}